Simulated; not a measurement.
{"formula": "NiIr3", "space_group": "I4/mmm", "property": "magnetocrystalline anisotropy and orbital moments", "method": {"name": "r²SCAN with spin–orbit coupling, in the projected form, by second variation, summed by tetrahedra", "program": "dft", "known_error": "On 20 ferromagnetic metals in our tests, given their measured structures and orders, it had the measured easy direction for 16 and the anisotropy constant within a factor of two for 10, but another order can reverse its sign. r²SCAN has no unique form for spins that can tilt. On 60 random magnets with small cells, in the DFT code but with smearing, older PAW data and coarser k-meshes, the spin–orbit part in its multicollinear form, which we trust less, differed from the projected form's by a median of 21%, and had the other sign for 6. In the projected form, second variation came within 10% of self-consistent runs for 56 of the 58 of those that had both."}, "notes": ["The anisotropy field is 2K/M, the magnetic hardness is √(K/μ₀M²), and the bound on the energy product is for a coercivity as large as that field.", "With so heavy an element, second variation can be a third off a self-consistent result.", "The anisotropy is for 0 K, and includes the dipolar energy. We haven't tested the orbital moments against measurements.", "An element's sites are numbered as they come in the structure.", "The remaining notes are on the crystal's structure and ground state.", "r²SCAN can give a metal moments that are too large, or that the real one lacks, and can choose the wrong order."], "values": {"anisotropy_constant_MJ_per_m3": 3.62, "anisotropy_energy_meV_per_magnetic_atom": 1.2, "easy_axis": "c", "direction_is_clear_of_the_k_point_error": true, "anisotropy_field_T": 34, "magnetic_hardness_parameter": 7.88, "bound_on_the_energy_product_kJ_per_m3": 15, "spin_magnetisation_T": 0.27, "orbital_moments_μB": {"spins along c": {"Ni": -0.005, "Ir1": 0.043, "Ir2": 0.043}, "spins along a": {"Ni": -0.011, "Ir1": 0.016, "Ir2": 0.041}}}, "structure": {"cell": {"a": 3.769, "c": 7.561}, "sites": [["Ni", "2a", 0, 0, 0], ["Ir", "2b", 0, 0, 0.5], ["Ir", "4d", 0, 0.5, 0.25]], "relaxed_in": "r²SCAN", "starting_structure": "a calculated one from the Materials Project"}, "ground_state": {"method": "r²SCAN", "program": "dft", "energy_above_hull_meV_per_atom": 18, "magnetic_order": "ferromagnetic"}, "notes_on_the_results": {"notes": ["Spin–orbit coupling is added to the collinear state by second variation. In r²SCAN the spin moments within atomic spheres are Ni 0.74, Ir1 0.22, Ir2 0.17 μB.", "The easy axis is c. Spins at right angles to it, along a, cost 1.21 meV per magnetic atom more, so K = 3.62 MJ/m³, to within about 0.27 from the k-points and how they are summed.", "In meV per magnetic atom, the energy along a less that along c is made of +1.33 from spin–orbit coupling in second variation with smearing, −0.11 from removing the smearing and +0.00 from the dipolar fields between the atoms (without a sample's shape). Half the change in each element's spin–orbit energy is Ni −0.42, Ir +1.47. That splits what two elements cause together equally between them, and would add up to the first part if second order were exact.", "Orbital moments are means over a site's atoms, projected on orthogonalised (Löwdin) atomic orbitals, in second variation, and positive where parallel to the atom's spin.", "The dipolar part is summed over the spin density of the run without spin–orbit coupling. It leaves out each atom's field on itself, taking an atom to be all the points that lie nearest to it.", "In its projected form, r²SCAN sees the spin density only along the direction that is being tested, so a tilt of the spins away from that direction has no exchange field.", "The finest k-mesh has 23,328 points. The directions' energies are summed on it by tetrahedra, which have no smearing but converge more slowly with the k-mesh. The density, the spin and orbital moments and the elements' shares have a Gaussian smearing of 0.1 eV. The PAW data and the cutoff, of 627 eV, are the defaults of the DFT code."]}, "run_times": {"this_property": ["r²SCAN single point (4 atoms, 864 k-points, spin-polarised): 12 s on 4 vCPUs (Intel Xeon).", "NumPy and SciPy, dipolar sum over the spin density: 2 s on 4 vCPUs (Intel Xeon).", "r²SCAN single point with force-theorem magnetic anisotropy, continued from the converged state, 2 runs (4 atoms, 864 k-points, spin-polarised): 92 s (6,912-point k-mesh for the non-self-consistent bands) and 3.8 min (23,328-point k-mesh for the non-self-consistent bands) on 4 vCPUs (Intel Xeon).", "Together these used 22 vCPU-minutes."]}}